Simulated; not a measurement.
{"formula": "Ti2Si", "space_group": "P6_3/mmc", "property": "electric field gradients and quadrupole couplings", "method": {"name": "r²SCAN", "program": "dft", "known_error": "In our tests on 74 crystals, none a known magnet or with a U, 83 quadrupole couplings lay typically 10% from the measured ones, but small ones can be far off, and in four salts with nearly degenerate d orbitals Fe's Mössbauer splittings were mostly 1.6 to 3 times too large."}, "notes": ["The gradients are for atoms at rest. Vzz is the tensor's principal value of largest size. A coupling is the size of eQVzz/h, for the isotope's tabulated quadrupole moment Q (Stone, IAEA, INDC(NDS)-0833, 2021). A site's number counts its element's sites in the structure's order."], "caution": "Some of these results are doubtful; see the notes after them.", "structure": {"cell": {"a": 4.424, "c": 5.297}, "sites": [["Ti", "2a", 0, 0, 0], ["Ti", "2c", "1/3", "2/3", 0.25], ["Si", "2d", "1/3", "2/3", 0.75]], "relaxed_in": "r²SCAN", "starting_structure": "a calculated one from the Alexandria database"}, "values": {"sites": {"Ti1": {"Vzz_1e21_V_per_m2": 0.17, "asymmetry": 0.0, "Vzz_axis": "along c (towards a neighbouring Ti)", "isotope": "49Ti", "quadrupole_coupling_size_MHz": 0.995, "highest_NQR_line_MHz": 0.213}, "Ti2": {"Vzz_1e21_V_per_m2": 4.43, "asymmetry": 0.0, "Vzz_axis": "along c (towards a neighbouring Si)", "isotope": "49Ti", "quadrupole_coupling_size_MHz": 26.5, "highest_NQR_line_MHz": 5.67}, "Si": {"Vzz_1e21_V_per_m2": 1.36, "asymmetry": 0.0}}}, "ground_state": {"method": "r²SCAN", "program": "dft", "energy_above_hull_meV_per_atom": 57, "magnetic_order": "antiferromagnetic", "kind_of_order_is_decided_in_this_method": false}, "notes_on_the_results": {"notes": ["At Si, a coarser mesh of k-points may change the gradient by up to a quarter, or by 0.04 × 10²¹ V/m² where it is small.", "The gradients are those of the magnetic state, whose order, uneven filling of the orbitals or slight distortion can give a site a gradient or an asymmetry that the structure's symmetry forbids. Where it makes a site's atoms differ, the largest is given. Vzz runs from +1.28 to +1.36 at Si. An NQR line leaves out the hyperfine field of that order, which would split it.", "The remaining notes are on the crystal's structure and ground state.", "The crystal lies 57 meV per atom above another structure of this formula, one built by analogy with a form of Hf₂Si, in space group I4/mcm.", "The magnetic order is undecided, since the lowest states are too close to rank with confidence. Only some starts reach its moments, and DFT often gives such a metal moments that the real one lacks, so this one's may not be real."]}, "run_times": {"this_property": ["r²SCAN single point with electric field gradients, 2 runs (12 atoms, spin-polarised): 20 s (605 k-points) and 26 s (1,350 k-points) on 16 vCPUs (AMD EPYC)."]}}